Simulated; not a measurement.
{"formula": "InSnF4", "space_group": "P-1", "property": "spin–orbit splittings at the band edges", "method": {"name": "r²SCAN with spin–orbit coupling", "program": "dft", "known_error": "In our tests on 11 semiconductors with no atom heavier than tellurium, r²SCAN's split-off energies were typically 5% under the measured ones (in Carrier and Wei, arXiv:cond-mat/0403409), while its gaps are usually too narrow, and its spin splittings have had only one test against measurement (Sakano et al., arXiv:1205.3005)."}, "notes": ["The bands, and so the gap, were made self-consistent with spin–orbit coupling, with no atom moved.", "The crystal has an inversion, which with time reversal keeps every level twofold, so no band's spins are split.", "Coordinates of k are in the reciprocal axes of the conventional cell.", "The remaining notes are on the crystal's structure and ground state.", "The gap of a halide in r²SCAN is typically 25 to 35% too narrow, by our tests."], "values": {"r²SCAN_gap_without_the_coupling_eV": 2.31, "r²SCAN_gap_with_the_coupling_eV": 2.3, "valence_top_at": "zone-boundary point k = (0, 0, 0.5)", "conduction_bottom_at": "near k = (0.4, 0.04, 0.23)", "valence_spin_splitting_meV": 0, "valence_spin_splitting_coefficient_α_eV_Å": 0, "conduction_spin_splitting_meV": 0, "conduction_spin_splitting_coefficient_α_eV_Å": 0}, "structure": {"cell": {"a": 5.456, "b": 6.202, "c": 7.318, "alpha": 108.04, "beta": 109.9, "gamma": 89.62}, "sites": [["In", "2i", 0.2447, 0.7127, 0.499], ["Sn", "1a", 0, 0, 0], ["Sn", "1e", 0.5, 0.5, 0], ["F", "2i", 0.023, 0.9467, 0.7265], ["F", "2i", 0.1803, 0.4693, 0.6807], ["F", "2i", 0.1921, 0.3083, 0.0917], ["F", "2i", 0.3374, 0.8709, 0.0871]], "relaxed_in": "r²SCAN", "starting_structure": "a calculated one from the Alexandria database"}, "ground_state": {"method": "r²SCAN", "program": "dft", "energy_above_hull_meV_per_atom": 139, "magnetic_order": "none"}, "notes_on_the_results": {"notes": ["Without the coupling, neither edge is a threefold level that lies clear of the other bands, so no split-off energy is given."]}, "run_times": {"this_property": ["r²SCAN+SOC single point with band energies (12 atoms, 48 k-points, with a search for the band edges over many further k-points): 14 s on 16 vCPUs (AMD EPYC)."]}}